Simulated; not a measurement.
{"formula": "K4Nb2S11", "space_group": "Pca2_1", "property": "relaxed structure and ground state", "method": {"name": "BEEF-vdW", "program": "VASP 6.6.1", "in_general": "The crystal is relaxed with density functional theory in VASP, a plane-wave PAW code, using BEEF-vdW, a nonlocal van der Waals functional that was trained on molecules, solids and surfaces, with spin. DFT starts from a learned potential's guess (PET-MAD or PET-OMat) where that lies near the starting structure, and from the starting structure too where the guess goes far. A few collinear magnetic orders are tried wherever a moment survives, and the relaxation keeps the starting symmetry unless such an order lowers it. All this is at 0 K, for perfectly ordered crystals, without zero-point energy, spin–orbit coupling or a Hubbard U. VASP gives the energies, forces and stresses, and our own optimiser moves the atoms and the cell, with the stress corrected for the finite cutoff."}, "values": {"volume_Å3_per_atom": 27.98, "density_g_per_cm3": 2.43, "formation_energy_eV_per_atom": -0.961, "band_gap_eV": 1.48, "least_direct_gap_eV": 1.48, "magnetic_order": "none"}, "structure": {"cell": {"a": 13.562, "b": 7.582, "c": 18.501}, "sites": [["K", "4a", 0.0384, 0.2202, 0], ["K", "4a", 0.0918, 0.1879, 0.2932], ["K", "4a", 0.2161, 0.7928, 0.1473], ["K", "4a", 0.226, 0.6647, 0.8948], ["Nb", "4a", 0.056, 0.2599, 0.7406], ["Nb", "4a", 0.1173, 0.1973, 0.5563], ["S", "4a", 0.0178, 0.4687, 0.6403], ["S", "4a", 0.0159, 0.0298, 0.6472], ["S", "4a", 0.0448, 0.7605, 0.9992], ["S", "4a", 0.0662, 0.3903, 0.4512], ["S", "4a", 0.0877, 0.7445, 0.3008], ["S", "4a", 0.0954, 0.5763, 0.7266], ["S", "4a", 0.1531, 0.0187, 0.7959], ["S", "4a", 0.1721, 0.2599, 0.8477], ["S", "4a", 0.1827, 0.9667, 0.497], ["S", "4a", 0.2412, 0.3989, 0.0728], ["S", "4a", 0.2374, 0.2265, 0.659]], "relaxed_in": "BEEF-vdW", "starting_structure": "a measured one from the Crystallography Open Database", "before_relaxation": {"space_group": "Pca2_1", "cell": {"a": 13.107, "b": 7.471, "c": 17.966}, "sites": [["K", "4a", 0.0452, 0.2098, 0], ["K", "4a", 0.0868, 0.179, 0.2975], ["K", "4a", 0.2196, 0.805, 0.1467], ["K", "4a", 0.2297, 0.6535, 0.8939], ["Nb", "4a", 0.0589, 0.259, 0.7413], ["Nb", "4a", 0.1165, 0.2082, 0.5527], ["S", "4a", 0.0139, 0.4718, 0.6401], ["S", "4a", 0.019, 0.0261, 0.6455], ["S", "4a", 0.0513, 0.7569, 0.9962], ["S", "4a", 0.0571, 0.4064, 0.4484], ["S", "4a", 0.084, 0.744, 0.3036], ["S", "4a", 0.0963, 0.5806, 0.7279], ["S", "4a", 0.1587, 0.0143, 0.7973], ["S", "4a", 0.179, 0.2597, 0.8488], ["S", "4a", 0.1853, 0.9848, 0.4884], ["S", "4a", 0.2408, 0.4174, 0.0695], ["S", "4a", 0.2427, 0.2385, 0.656]]}}, "measured": ["Measured at 293 K: a = 13.107 Å, b = 7.471 Å and c = 17.966 Å (European Journal of Solid State and Inorganic Chemistry 33, 527, 1996; COD 4030817). The relaxed volume is 8.1% larger. In the measured cell, the relaxed fractional coordinates put every atom within 0.20 Å of its measured place."], "notes_on_the_results": {"notes": ["Relaxed K₄Nb₂S₁₁: space group Pca2_1, 68 atoms in the primitive cell, 27.98 Å³ per atom, 2.43 g/cm³", "Neighbours: K1 has 7 S at 3.32 to 3.59 Å [2 more S at 4.07 to 4.10 Å]. K2 has 8 S at 3.32 to 3.69 Å [2 more S at 4.12 to 4.22 Å]. K3 has 9 S at 3.31 to 3.74 Å [1 more S at 4.05 Å]. K4 has 8 S at 3.13 to 3.87 Å [1 more S at 4.12 Å]. Nb1 and Nb2 have 7 S (6 at 2.25 to 2.53 and 1 at 2.90 to 2.91 Å) [distorted NbS₇ pentagonal bipyramid]. S1 and S11 have 1 S at 2.08 Å, 2 Nb (1 at 2.49 to 2.51 and 1 at 2.90 to 2.91 Å) and 2 K at 3.36 to 3.74 Å. S2 has 2 Nb at 2.51 and 2.52 Å (89° apart) and 3 K (1 at 3.40, 1 at 3.42 and 1 at 3.49 Å). S3, S4, S6 and S8 have 1 S at 2.08 to 2.09 Å, 1 Nb at 2.46 to 2.53 Å (S–S–Nb 64 to 67°) and 3 K at 3.21 to 3.65 Å. S5 and S9 have 1 Nb at 2.25 Å and 3 K at 3.13 to 3.37 Å. S7 has 1 S at 2.08 Å, 1 Nb at 2.48 Å (S–S–Nb 67°) and 4 K (1 at 3.40, 1 at 3.67 and 2 at 3.69 Å). S10 has 1 S at 2.08 Å, 1 Nb at 2.47 Å (S–S–Nb 66°) and 3 K (1 at 3.31, 1 at 3.35 and 1 at 3.87 Å). The shortest Nb–Nb distance is 3.54 Å and K–Nb 3.95 Å.", "Formation energy: −0.961 eV per atom, from bcc K (space group Im-3m), bcc Nb (space group Im-3m) and orthorhombic S₈ (space group Fddd).", "Magnetism: no moments survive from a start with parallel spins.", "Band gap (BEEF-vdW): 1.48 eV, direct, at the zone-boundary point k = (0, 0.5, 0). The conduction bands are as low at a point near k = (0.33, 0.5, 0), to within 0.01 eV. Here k is in the reciprocal axes of the conventional cell."]}, "run_times": {"this_calculation": ["The learned potential PET-MAD, first guess at the structure, which DFT may not use (68 atoms): 13 s on 4 vCPUs (Intel Xeon).", "VASP, BEEF-vdW single point, 2 runs (68 atoms): 20 min (4 k-points, spin-polarised, light settings) and 25 min (12 k-points) on 32 vCPUs.", "The learned potential PET-OMat, finite-difference Hessian to precondition DFT's relaxation (68 atoms): 18 s on 4 vCPUs (Intel Xeon).", "VASP, BEEF-vdW relaxation (68 atoms, 4 k-points, 5 steps): 55 min on 32 vCPUs (Intel Xeon).", "VASP, BEEF-vdW single point with band energies (68 atoms, 6 k-points, bands at 76 k-points): 87 min on 32 vCPUs (Intel Xeon).", "Together these used 99 vCPU-hours."]}}